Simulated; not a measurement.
{"formula": "C12H18BBrN3P", "space_group": "P-1", "property": "electric field gradients and quadrupole couplings", "method": {"name": "r²SCAN+rVV10", "program": "dft", "known_error": "In our tests on 74 crystals, 83 quadrupole couplings of various elements lay typically 10% from the measured ones, and within 25% four times in five, though small ones can be far off."}, "notes": ["The gradients are for atoms at rest. Vzz is the tensor's principal value of largest size. A coupling is the size of eQVzz/h, for the isotope's tabulated quadrupole moment Q (Stone, IAEA, INDC(NDS)-0833, 2021). A site's number counts its element's sites in the structure's order.", "Our tests had no ²H, and no ¹⁴N in a molecule. Where water or a CH₃, NH₃ or NH₄ group turns, a measured coupling is an average, and can be far smaller.", "The remaining notes are on the crystal's structure and ground state.", "In a crystal of molecules, the gap in r²SCAN+rVV10 was typically 35 to 45% narrower than by G₀W₀ in our tests."], "caution": "Some of these results are doubtful; see the notes after them.", "values": {"sites": {"C1": {"Vzz_1e21_V_per_m2": -2.75, "asymmetry": 0.06}, "C2": {"Vzz_1e21_V_per_m2": -3.04, "asymmetry": 0.47}, "C3": {"Vzz_1e21_V_per_m2": 2.81, "asymmetry": 0.27}, "C4": {"Vzz_1e21_V_per_m2": 0.97, "asymmetry": 0.19}, "C5": {"Vzz_1e21_V_per_m2": -1.3, "asymmetry": 0.17}, "C6": {"Vzz_1e21_V_per_m2": 2.72, "asymmetry": 0.26}, "C7": {"Vzz_1e21_V_per_m2": 2.58, "asymmetry": 0.2}, "C8": {"Vzz_1e21_V_per_m2": 0.97, "asymmetry": 0.11}, "C9": {"Vzz_1e21_V_per_m2": 0.89, "asymmetry": 0.91}, "C10": {"Vzz_1e21_V_per_m2": 2.48, "asymmetry": 0.18}, "C11": {"Vzz_1e21_V_per_m2": -3.45, "asymmetry": 0.67}, "C12": {"Vzz_1e21_V_per_m2": 0.95, "asymmetry": 0.8}, "H1": {"Vzz_1e21_V_per_m2": 2.91, "asymmetry": 0.08, "isotope": "2H", "quadrupole_coupling_size_MHz": 0.201, "highest_NQR_line_MHz": 0.155}, "H2": {"Vzz_1e21_V_per_m2": 2.88, "asymmetry": 0.05, "isotope": "2H", "quadrupole_coupling_size_MHz": 0.199, "highest_NQR_line_MHz": 0.152}, "H3": {"Vzz_1e21_V_per_m2": 1.89, "asymmetry": 0.02, "isotope": "2H", "quadrupole_coupling_size_MHz": 0.13, "highest_NQR_line_MHz": 0.098}, "H4": {"Vzz_1e21_V_per_m2": 2.81, "asymmetry": 0.03, "isotope": "2H", "quadrupole_coupling_size_MHz": 0.194, "highest_NQR_line_MHz": 0.147}, "H5": {"Vzz_1e21_V_per_m2": 2.83, "asymmetry": 0.03, "isotope": "2H", "quadrupole_coupling_size_MHz": 0.196, "highest_NQR_line_MHz": 0.148}, "H6": {"Vzz_1e21_V_per_m2": 2.84, "asymmetry": 0.04, "isotope": "2H", "quadrupole_coupling_size_MHz": 0.196, "highest_NQR_line_MHz": 0.149}, "H7": {"Vzz_1e21_V_per_m2": 2.81, "asymmetry": 0.02, "isotope": "2H", "quadrupole_coupling_size_MHz": 0.194, "highest_NQR_line_MHz": 0.147}, "H8": {"Vzz_1e21_V_per_m2": 1.86, "asymmetry": 0.04, "isotope": "2H", "quadrupole_coupling_size_MHz": 0.129, "highest_NQR_line_MHz": 0.098}, "H9": {"Vzz_1e21_V_per_m2": 2.79, "asymmetry": 0.08, "isotope": "2H", "quadrupole_coupling_size_MHz": 0.193, "highest_NQR_line_MHz": 0.149}, "H10": {"Vzz_1e21_V_per_m2": 1.88, "asymmetry": 0.01, "isotope": "2H", "quadrupole_coupling_size_MHz": 0.13, "highest_NQR_line_MHz": 0.098}, "H11": {"Vzz_1e21_V_per_m2": 2.88, "asymmetry": 0.06, "isotope": "2H", "quadrupole_coupling_size_MHz": 0.199, "highest_NQR_line_MHz": 0.152}, "H12": {"Vzz_1e21_V_per_m2": 2.77, "asymmetry": 0.03, "isotope": "2H", "quadrupole_coupling_size_MHz": 0.192, "highest_NQR_line_MHz": 0.145}, "H13": {"Vzz_1e21_V_per_m2": 2.81, "asymmetry": 0.03, "isotope": "2H", "quadrupole_coupling_size_MHz": 0.194, "highest_NQR_line_MHz": 0.147}, "H14": {"Vzz_1e21_V_per_m2": 2.66, "asymmetry": 0.02, "isotope": "2H", "quadrupole_coupling_size_MHz": 0.184, "highest_NQR_line_MHz": 0.139}, "H15": {"Vzz_1e21_V_per_m2": 2.68, "asymmetry": 0.02, "isotope": "2H", "quadrupole_coupling_size_MHz": 0.185, "highest_NQR_line_MHz": 0.14}, "H16": {"Vzz_1e21_V_per_m2": 2.77, "asymmetry": 0.03, "isotope": "2H", "quadrupole_coupling_size_MHz": 0.191, "highest_NQR_line_MHz": 0.145}, "H17": {"Vzz_1e21_V_per_m2": 2.74, "asymmetry": 0.04, "isotope": "2H", "quadrupole_coupling_size_MHz": 0.189, "highest_NQR_line_MHz": 0.144}, "H18": {"Vzz_1e21_V_per_m2": 2.91, "asymmetry": 0.07, "isotope": "2H", "quadrupole_coupling_size_MHz": 0.201, "highest_NQR_line_MHz": 0.154}, "B": {"Vzz_1e21_V_per_m2": 0.95, "asymmetry": 0.15, "isotope": "11B", "quadrupole_coupling_size_MHz": 0.929, "highest_NQR_line_MHz": 0.466}, "P": {"Vzz_1e21_V_per_m2": -8.25, "asymmetry": 0.46}, "N1": {"Vzz_1e21_V_per_m2": -5.03, "asymmetry": 0.48, "isotope": "14N", "quadrupole_coupling_size_MHz": 2.49, "highest_NQR_line_MHz": 2.16}, "N2": {"Vzz_1e21_V_per_m2": -8.63, "asymmetry": 0.91, "isotope": "14N", "quadrupole_coupling_size_MHz": 4.26, "highest_NQR_line_MHz": 4.17}, "N3": {"Vzz_1e21_V_per_m2": -9.97, "asymmetry": 0.11, "isotope": "14N", "quadrupole_coupling_size_MHz": 4.93, "highest_NQR_line_MHz": 3.84}, "Br": {"Vzz_1e21_V_per_m2": 73.7, "asymmetry": 0.08, "Vzz_axis": "towards a neighbouring C", "isotope": "79Br", "quadrupole_coupling_size_MHz": 550, "highest_NQR_line_MHz": 275}}}, "structure": {"cell": {"a": 7.418, "b": 10.036, "c": 11.218, "alpha": 106.42, "beta": 104.25, "gamma": 105.87}, "sites": [["C", "2i", 0.0782, 0.3701, 0.184], ["C", "2i", 0.0959, 0.906, 0.8885], ["C", "2i", 0.1104, 0.0263, 0.848], ["C", "2i", 0.1563, 0.7304, 0.5458], ["C", "2i", 0.2246, 0.4727, 0.3015], ["C", "2i", 0.2231, 0.9243, 0.0108], ["C", "2i", 0.2574, 0.1652, 0.9292], ["C", "2i", 0.292, 0.1197, 0.5969], ["C", "2i", 0.3552, 0.7426, 0.526], ["C", "2i", 0.3702, 0.0631, 0.092], ["C", "2i", 0.3877, 0.1814, 0.0493], ["C", "2i", 0.414, 0.2865, 0.6472], ["H", "2i", -0.0031, 0.3831, 0.097], ["H", "2i", 0.0067, 0.012, 0.7546], ["H", "2i", 0.0056, 0.7011, 0.2493], ["H", "2i", 0.0494, 0.6151, 0.4997], ["H", "2i", 0.0874, 0.7976, 0.5038], ["H", "2i", 0.179, 0.7687, 0.6514], ["H", "2i", 0.1435, 0.1033, 0.6034], ["H", "2i", 0.1641, 0.669, 0.1283], ["H", "2i", 0.2097, 0.8329, 0.0453], ["H", "2i", 0.2524, 0.8709, 0.2749], ["H", "2i", 0.2683, 0.2594, 0.8987], ["H", "2i", 0.272, 0.0621, 0.4934], ["H", "2i", 0.3623, 0.0664, 0.6567], ["H", "2i", 0.3438, 0.3405, 0.5879], ["H", "2i", 0.4286, 0.681, 0.5737], ["H", "2i", 0.4287, 0.3418, 0.7501], ["H", "2i", 0.4587, 0.8592, 0.5684], ["H", "2i", 0.4706, 0.0775, 0.1869], ["B", "2i", 0.1696, 0.7366, 0.2388], ["P", "2i", 0.3313, 0.6721, 0.3528], ["N", "2i", 0.0494, 0.2368, 0.1971], ["N", "2i", 0.1732, 0.2556, 0.3172], ["N", "2i", 0.2776, 0.3971, 0.3796], ["Br", "2i", 0.4024, 0.6313, 0.8443]], "relaxed_in": "r²SCAN+rVV10", "starting_structure": "a measured one from the Crystallography Open Database"}, "ground_state": {"method": "r²SCAN+rVV10", "program": "dft", "energy_above_hull_meV_per_atom": 291, "magnetic_order": "none"}, "notes_on_the_results": {"notes": ["By Löwdin's projections, Br's p orbital along the axis of Vzz holds 1.20 electrons, and the two across it 1.94 each on average. These counts move charge from anions to cations, so they compare only between sites with like neighbours, and to about 0.03 electron. In our tests such counts followed large changes of a gradient, but not always those of about 10%.", "Where the asymmetry is near 1, Vzz's sign and axis say little.", "The remaining notes are on the crystal's structure and ground state.", "Its volume ends 8% smaller than in the measured structure from which it began. The calculation leaves out thermal and zero-point expansion."]}, "run_times": {"this_property": ["r²SCAN+rVV10 single point with electric field gradients (72 atoms, 60 k-points): 27 s on 16 vCPUs (AMD EPYC).", "r²SCAN+rVV10 single point (72 atoms, 60 k-points): 42 s on 16 vCPUs (AMD EPYC).", "Together these used 18 vCPU-minutes."]}}